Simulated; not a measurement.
{"fragment": "Nb(CH3)3", "formula": "NbC3H9", "face": "NbSi₂(10-12)", "about": "Part of a network of reactions for the thermal atomic layer deposition of NbSi2 on itself. The slab was cut from the crystal at rev-vdW-DF2's lattice (a = 4.810, c = 6.607 Å), and is 7.6 Å thick, with its lowest 52% of atoms held and Si outermost. In rev-vdW-DF2 it had the lowest surface energy, by only 1 to 3%, of 24 endings of 6 low-index faces that aren't polar, each in its smallest cell, at chemical potentials midway between those of the film's equilibria with its two neighbouring solids. In rev-vdW-DF2's tests of this slab with Cl, CO and an adatom, a finer k-mesh than the energies' moved an energy of adsorption by up to 0.006 eV (0.5%), a wider cell (where the site was the same) by 0.01 eV (1.0%), and more held layers by 0.03 eV (2.5%), where the percentages are of those energies' mean size.", "method": "Plane-wave PAW DFT. rev-vdW-DF2 made the structures and vibrations, from starts that learned potentials proposed, and r²SCAN+rVV10, optB88-vdW and RPBE are single points on those structures. optB88-vdW is close kin to rev-vdW-DF2, so their agreement shows little, and RPBE has no dispersion, so it binds large fragments too weakly. A star marks what is adsorbed. Each fragment is alone in its cell on a clean face, where a film that grows is crowded and rough. Energies are electronic, with no zero-point energy unless they say so. The slab is Nb27Si60, with its lowest 45 atoms held, in a cell of 1.53 nm² by 25 Å, with a dipole correction. Its k-mesh is 2×2 shifted for structures and 3×3 shifted for energies, which are extrapolated from a Gaussian smearing of 0.2 eV. Each energy had a search for lower electronic states. rev-vdW-DF2's also tested for a magnet, and the other methods have spin only where it found one. Free molecules and solids were relaxed in rev-vdW-DF2 too, in cells and meshes of their own, and each method has one cutoff for them and the slab. Atoms count as bonded within 1.22 times the sum of their covalent radii plus 0.1 Å, and hollows of different stacking aren't told apart. Wavenumbers are with the slab held still, so by the reduced mass the stretch of a bond to one of its atoms is too low, by up to about half where that atom is much the lighter.", "search": "The learned potential PET-MAD relaxed 112 starts, which were made by docking it at random sites. It then tried 64 changes to the lowest. Another learned potential relaxed 144 more starts. DFT relaxed 5 of the proposed structures.", "known_errors": ["Against 9 binding energies of H, O and small molecules on Ru, Rh and Ir, derived from measurements, the mean absolute error was 0.33 eV (29% of the mean size) in rev-vdW-DF2, 0.49 (43%) in r²SCAN+rVV10, 0.33 (29%) in optB88-vdW and 0.29 (25%) in RPBE. In rev-vdW-DF2, all of them were too strong. RPBE's error is mostly that of NH₃ and two alkanes, which it binds too weakly or not at all. In rev-vdW-DF2, 7 differences between them of over 0.2 eV (0.61 on average) were 25% off, and 100% had the right sign. So rev-vdW-DF2 missed our pass mark (0.2 eV and 25%, with differences under 50% off and 85% right in sign). Trends between faces are barely tested. No measured case had a halogen, a precursor or a large ligand, or was on Mo or a compound.", "In all 26 whole reactions that were checked against tabulated enthalpies (of metal halides, carbonyls and RuO₄), all four methods put the way from the gaseous precursor to the film too far uphill, by a mean 1.6 to 1.9 eV a molecule (47% to 57% of the mean size). Their spread doesn't show this error, and how it's shared among the steps is unknown.", "A random 75 early fragments were searched again, about three times as hard and from another seed. In rev-vdW-DF2 that found a state over 0.1 eV lower (3% of a mean formation energy) in 6 of them, by at most 0.8 eV. The larger ones among them had had about 50 to 65 starts on PET-MAD, where later ones have 112."], "first_starts_that_became_something_else_on_PET-MAD": {"Nb(CH3)2* + CH3*": 16, "Nb(CH3)* + 2 CH3*": 5}, "formation_energy_eV": {"reaction": "Nb(solid) + 3 CH4(g) → Nb(CH3)3* + 1.5 H2(g)", "rev-vdW-DF2": 1.38, "r²SCAN+rVV10": 1.14, "optB88-vdW": 1.37, "RPBE": 2.45, "range": "1.31 eV, 83% of their mean size (0.24 eV without RPBE)", "signs": "agree"}, "in_rev-vdW-DF2": {"bonded": "Nb to 2 Nb and 4 Si; C to 1 Nb (×2); H to 1 Nb (×2)", "bonds_to_the_slab_Å": {"Nb1–Si(s)": [2.58, 2.59, 2.72, 2.9], "Nb1–Nb(s)": [2.98, 3.28], "C2–Nb(s)": [2.51], "H3–Nb(s)": [2.23], "C6–Nb(s)": [2.59], "H9–Nb(s)": [2.25]}, "own_bonds_Å": {"Nb1–C2": 2.27, "Nb1–C6": 2.26, "Nb1–C10": 2.23}, "bader_charge_e": -0.01, "bader_charges_e": {"Nb1": 1.43, "C2": -0.53, "C6": -0.47, "C10": -0.41}, "work_function_eV": {"clean": 4.98, "with_it": 4.68}, "d_band_centre_of_the_bonded_atoms_when_clean_eV": 0.64, "largest_move_of_a_slab_atom_Å": 0.84, "wavenumbers_cm-1": "67 95 137 155 167 181 189 200 269 283 299 362 393 425 451 494 520 550 584 587 669 1114 1208 1218 1308 1319 1356 1373 1382 1387 2655 2697 2808 2900 2912 2971 2989 2996 3011", "poses_and_their_eV_above_it_on_the_structures_mesh": [["Nb to 2 Nb and 4 Si; C to 1 Nb (×2); H to 1 Nb (×2)", 0.0], ["Nb to 2 Nb and 3 Si; C to 1 Si (×2)", 0.31], ["Nb to 3 Nb and 3 Si; C to 1 Nb (×2); H to 1 Nb", 0.45], ["Nb to 2 Nb and 3 Si; C to 1 Nb; H to 1 Nb; C to 1 Si", 0.52]], "structure_Å": "Nb1 0.00 0.00 1.05; C2 -1.80 -1.19 1.76; H3 -2.90 -1.35 1.58; H4 -1.46 -2.11 2.26; H5 -1.82 -0.37 2.52; C6 0.40 2.05 1.92; H7 -0.50 2.09 2.57; H8 1.30 1.97 2.54; H9 0.42 3.09 1.50; C10 1.02 -0.80 2.86; H11 2.05 -0.43 3.01; H12 1.06 -1.90 2.79; H13 0.43 -0.54 3.76; Si(s) -0.19 -0.15 -1.53; Nb(s) 0.58 2.40 -0.63; Nb(s) -2.58 -1.14 -0.62; Si(s) 1.64 -1.75 -0.58; Si(s) 2.40 0.60 -0.07; Si(s) -1.91 1.36 -0.04"}, "notes_on_the_results": {"doubts": ["It moves an atom of the slab by 0.84 Å, so it doesn't simply lie on the face as that was cut."]}, "run_times": ["a search for a fragment's poses with the learned potential PET-MAD (100 atoms): 581 s on 16 vCPUs (AMD EPYC).", "relaxations with a learned potential, and not DFT (100 atoms): 35 s on one shared H100.", "rev-vdW-DF2 relaxation of a slab, 6 runs (87 to 100 atoms): 33 to 374 s each on 16 vCPUs (AMD EPYC, Intel Xeon).", "rev-vdW-DF2 single point on a slab, with a search for lower electronic states, 3 runs (87 to 100 atoms): 16 to 183 s each on 16 vCPUs (AMD EPYC).", "r²SCAN+rVV10 single point on a slab, with a search for lower electronic states, 2 runs (87 to 100 atoms): 89 to 375 s each on 16 vCPUs (AMD EPYC, Intel Xeon).", "optB88-vdW single point on a slab, with a search for lower electronic states, 2 runs (87 to 100 atoms): 48 to 54 s each on 16 vCPUs (AMD EPYC).", "RPBE single point on a slab, with a search for lower electronic states, 2 runs (87 to 100 atoms): 24 to 106 s each on 16 vCPUs (AMD EPYC, Intel Xeon).", "rev-vdW-DF2 force constants of an adsorbate by finite differences in the DFT code, 3 runs (100 atoms): 376 to 1,454 s each on 16 vCPUs (AMD EPYC, Intel Xeon)."]}